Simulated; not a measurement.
{"title": "A matched pair for the selective deposition of Ru: Ru(EtCp)₂, with pyrrole as the inhibitor, on Cu(111) and on SiOCH", "precursor": "Ru(EtCp)₂ [bis(ethylcyclopentadienyl)ruthenium]", "inhibitor": "pyrrole", "co-reactant": "H₂ [hydrogen]", "series": ["Selective deposition: Ru(EtCp)₂ [bis(ethylcyclopentadienyl)ruthenium], after each inhibitor, on two surfaces. The first is bare Cu(111), and the second is methylated amorphous SiO₂ (a model of SiOCH), with 2.8 Si–CH₃ and 1.4 OH per nm²"], "method": "Plane-wave PAW DFT, on periodic slabs. Learned potentials quenched any glass and proposed the poses and paths, and r²SCAN+rVV10 refined the lowest, so it gives the structures, bond lengths and charges. The other functionals' energies are single points on those structures, with hybrids only where the slab has a gap. A lower pose or path may exist, and only a few sorts of first reaction were searched. On a layer those were up to three sorts at what is left of the surface, and one attack on the inhibitor.", "known_errors": "Such calculations failed our test of whether they predict a measured selectivity. A kinetic rule, which we fixed beforehand, turned their energies into a call of growth on one surface, on the other, or with no selectivity. It was right for 22 of 50 published cases (44%), where always saying “no selectivity” is right for 25. Of the 25 selective cases it got 6 and had 3 backwards, and it called 9 of the other 25 selective. Where all the functionals agreed it was right for 19 of 38. On 24 further cases it got 11, as does that same guess. This tests the slabs, the energies and that rule together, and says nothing of any one energy's accuracy. The simpler comparisons of rates that are given here weren't tested themselves, and neither they nor the methods' agreement should be read as a forecast of whether or where a film grows. Each surface is one small, ideal patch, which is taken to stay as it is. A rate is that of the most reactive site that was found, however scarce, so a face with few such sites can seem as reactive as one with many. Steps, grain boundaries, dirt, later reactions, the precursor's decomposition in the gas and the growth of nuclei are left out, so a ratio of first steps' rates isn't a film's selectivity. This method's transition states missed our check against measurements: r²SCAN+rVV10 put 18 of 19, mostly of small molecules on silicon and metals, lower against the gas than experiments do, and was off by 0.38 eV on average (76% of their mean size, or 3.7 decades in a rate at 250 °C), and rev-vdW-DF2 by 0.30 eV (59%). A second check judged r²SCAN+rVV10's mean errors by pass marks that we fixed beforehand. Its measurements are mostly of small molecules, and its desorptions mostly of weakly bound ones, near 200 K. The 55 free-energy barriers to desorption from metals were 22% off, mostly too high, which passes, but is no better than guessing one value for all (rev-vdW-DF2 was 30% off, mostly too low, and misses). Without Au and Ag r²SCAN+rVV10's error is 32%, which would miss. The 31 on bare oxides and graphite were 18% off, which passes (rev-vdW-DF2 was 29% off, and misses). The 20 prefactors of desorption were 1.5 decades off, mostly too high, which only just passes, but is no better than guessing one value for all. The 16 free-energy barriers to a first reaction on metals were 26% off, mostly too low, which misses (rev-vdW-DF2 was 26% off, mostly too low, and misses). The 14 free-energy barriers to a layer's decomposition on metals were 51% off, mostly too high, which misses, and is no better than guessing one value for all (rev-vdW-DF2 was 50% off, and misses). The worst was four times too high, in a perfect layer that left its fragments no free site, and 3 more layers gave no value. The 10 chances that a precursor reacts at a collision were 4.2 decades off, too high in 8, which misses, and is no better than guessing one value for all (rev-vdW-DF2 was 4.0 decades off, too high in 8, and misses). About half of those references are our estimates from the dose that saturates a face, whereas the calculation is for its best site. The 12 chances that H₂ or CH₄ reacts at a collision with a metal were 1.6 decades off, too high in 12, which passes (rev-vdW-DF2 was 1.0 decades off, too high in 10, and passes). The 43 full layers' densities were 27% off, which misses. On metals the outcome was right for 42 of 43 molecules that react on heating, and 18 of 27 that leave whole, which misses. Another 5 of its slowest cases hadn't ended. No rate was checked for a precursor of Mo, Ru or Hf, on a native oxide, or for any precursor on a layer. The SiOCH slab may not be in its lowest form. ", "definitions": "Energies are electronic ones, in eV, with no zero-point term. A binding energy, a top and a reaction energy count from the surface and the molecule apart, and are negative where they lie lower. A reaction's top is its highest saddle, or what stands in for one, and its products may lie higher still. Its barrier is that top above the whole molecule's bound state, as it's given. No barrier was searched between that state and the gas or a path's start, so the desorption barrier is taken as the binding's size. A reaction's values are those of the site where its path was followed, and its product may lie lower at another. A table of the fastest reaction's rates takes each method's own fastest at each temperature. But on a layer each reaction's way in from the gas was followed too, and gives the top where it's the harder step. A layer's loss counts from the intact layer, with any co-reactant apart. It's that of one of the better-held molecules, so a weaker one may go sooner, and the last ones later. A method that has no value for it is given r²SCAN+rVV10's in the fates. Those and the uptakes are a freshly dosed layer's, before any co-reactant. A star marks what is bound to the surface, and ·H a molecule or ligand that has taken up a hydrogen.", "rates": {"about": "Rates are by transition-state theory, from each named method's energies on r²SCAN+rVV10's structures, with a value for each temperature. The spread is the range of the methods' logarithms. rev-vdW-DF2 and optB88-vdW are close kin, so their agreement shows little. Gases are ideal, with their translation, rigid rotation, symmetry number and spin. Calculated vibrations are r²SCAN+rVV10's harmonic ones, of the whole molecule and of the surface's light atoms that it engages. A small imaginary one counts as real, and any under 50 cm⁻¹ is raised to that. Estimated vibrations come from a rule of ours, which turns a gas's rigid motions into soft vibrations and is fitted to calculated ones, so their prefactors are only typical ones. On 919 calculated states, most of them outside that fit, it misses the free energy's thermal part by 12% on average (about 13-fold in a rate at 280 °C), and by far more with bulky ligands, so it's shifted to match a like calculated state where there is one. For a bulky precursor that is bonded or reacting on an insulator's layer, that shift instead comes from fits of ours to how tightly its structure is held, made on about 4,000 calculated states. With each face left out in turn, they miss those states' thermal part by 5% on average (about threefold in a rate at 250 °C). They're less sure in the most crowded states, and at a top that is no saddle. On a conductor's layer the same fits are used, and are less sure, since they were made on insulators. They're corrected there by half of their mean miss on the clean face, for that precursor or else for others. Every site is taken to cover 0.2 nm², to match the calculated one, to ignore its neighbours and to trap each molecule that strikes it while it's empty. Desorption follows from that by detailed balance. “At once” marks a constant over kT/h, about 10¹³ s⁻¹, where this theory fails and no spread is given. A reaction's rate is how fast an unreacted site is converted for good, if that were its only reaction. A product can fall back until its by-product leaves, or until a further step uses it up, which is assumed to take a second. Only the time that a site spends unreacted is counted, so a rate can exceed that step's. A layer's group that leaves as a molecule counts as lost only once it's in the gas. An H atom that splits off an arriving molecule on a metal is assumed not to return. The rate includes the wait for a molecule, so it can't exceed the collisions, and methods that all reach that limit may still differ on the barrier. Tunnelling, other conformers and a weakly bound molecule's free gliding are left out, so the spread isn't the whole error. These are single steps on an ideal face, and not rates of growth.", "celsius": [150, 250, 350], "pressures_Pa": {"precursor": 10, "inhibitor": 100, "co-reactant": 100}}, "surfaces": {"Cu(111)": {"is": "bare Cu(111)", "work_function_eV": {"r²SCAN+rVV10": 4.93}}, "SiOCH": {"is": "methylated amorphous SiO₂ (a model of SiOCH), with 2.8 Si–CH₃ and 1.4 OH per nm²", "note": "This is one patch of 1.5 nm² of one glass, whose sites differ from each other and from other patches'. It has strained small rings, and hollows about 5 Å deep. Its methyls are all on top, where a real low-k film also has them inside, and often pores.", "slab's_band_edges_from_the_vacuum_eV": {"r²SCAN+rVV10": {"highest_filled": -7.73, "lowest_empty": -1.43}, "HSE06-D3(BJ)": {"highest_filled": -8.57, "lowest_empty": -1.24}}}}, "precursor_on_the_clean_surfaces": {"Cu(111)": {"cell": "0.88 nm², 64 atoms before the gas, 4×4 k-points and 510 eV", "whole_molecule": {"held_by": "no bond or hydrogen bond, going by distances", "shortest_distances_Å": {"its H to the face's Cu": 2.29}, "bader_charge_of_the_bound_molecule_e": -0.06, "binding_energy_eV": {"r²SCAN+rVV10": -1.11, "rev-vdW-DF2": -0.88, "optB88-vdW": -1.16, "spread": "0.28 eV (25%)"}, "vibrations": "calculated", "desorption": {"log10_prefactor_per_second_at_250_C": 16.8, "log10_rate_constant_per_second": {"r²SCAN+rVV10": [4.1, 6.6, 8.2], "rev-vdW-DF2": [6.8, 8.8, 10.0], "optB88-vdW": [3.6, 6.1, 7.8], "spread": [3.2, 2.7, 2.2]}}}, "fastest_reaction_by_r²SCAN+rVV10_at_250_C": {"equation": "Ru(EtCp)₂ → C₁₄H₁₇Ru* + H*, by C–H scission", "doubts": ["Some of these results are doubtful; see the notes after them."], "sort": "scission of one of its C–H bonds", "lengths_at_its_top_Å": {"C–H, parting": 1.61}, "bader_charge_of_the_gas's_atoms_at_its_end_e": -0.65, "barrier_eV": {"r²SCAN+rVV10": 1.07, "rev-vdW-DF2": 1.22, "optB88-vdW": 1.33, "spread": "0.26 eV (24%)"}, "top_eV": {"r²SCAN+rVV10": -0.04, "rev-vdW-DF2": 0.34, "optB88-vdW": 0.17, "spread": "0.38 eV"}, "reaction_energy_eV": {"r²SCAN+rVV10": -1.02, "rev-vdW-DF2": -0.47, "optB88-vdW": -0.62, "spread": "0.55 eV (54%)"}, "vibrations": "calculated and estimated", "log10_prefactor_per_second_at_250_C": 12.4, "notes_on_the_results": {"doubts": ["By r²SCAN+rVV10 at 250 °C its H could return within a second, so its rate holds only if that H is carried off.", "On its path the molecule comes near its periodic image, so the values include that contact."]}}, "log10_rate_of_the_fastest_reaction_per_site_per_second": {"r²SCAN+rVV10": [1.4, 1.3, 1.0], "rev-vdW-DF2": [-2.8, -2.4, -2.1], "optB88-vdW": [-1.5, -0.8, -0.7], "spread": [4.2, 3.7, 3.1]}, "other_reactions": [{"equation": "Ru(EtCp)₂ → Ru(EtCp)* + EtCp*", "doubts": ["Its top is the highest structure on the lowest way through all that DFT's search calculated, and may be no true saddle.", "Some of these results are doubtful; see the notes after them."], "r²SCAN+rVV10": {"reaction_energy_eV": -0.8}, "notes_on_the_results": {"doubts": ["At 250 °C its product mostly falls back.", "On its path the molecule comes near its periodic image, so the values include that contact."]}}]}, "SiOCH": {"cell": "1.45 nm², 109 atoms before the gas, 1×1 k-points and 540 eV", "whole_molecule": {"held_by": "no bond or hydrogen bond, going by distances", "shortest_distances_Å": {"its C to the face's H": 2.1}, "bader_charge_of_the_bound_molecule_e": 0.03, "binding_energy_eV": {"r²SCAN+rVV10": -0.84, "rev-vdW-DF2": -0.77, "optB88-vdW": -1.1, "HSE06-D3(BJ)": -0.97, "ωB97M-V": -0.9, "spread": "0.33 eV (39%)"}, "vibrations": "calculated", "desorption": {"log10_prefactor_per_second_at_250_C": 17.3, "log10_rate_constant_per_second": {"r²SCAN+rVV10": [8.6, 10.3, 11.4], "rev-vdW-DF2": [9.3, 10.9, 11.9], "optB88-vdW": [5.5, 7.8, 9.3], "HSE06-D3(BJ)": [7.0, 9.0, 10.3], "ωB97M-V": [7.8, 9.6, 10.8], "spread": [3.8, 3.1, 2.6]}}}, "fastest_reaction_by_r²SCAN+rVV10_at_250_C": {"equation": "O–H* + Ru(EtCp)₂ → O–Ru(EtCp)* + EtCpH", "doubts": ["Some of these results are doubtful; see the notes after them."], "sort": "exchange of its EtCp with the face's O–H", "lengths_at_its_top_Å": {"O–H, parting": 1.24, "H–C, forming": 1.35, "Ru–O, forming": 2.17}, "barrier_eV": {"r²SCAN+rVV10": 2.02, "rev-vdW-DF2": 1.98, "optB88-vdW": 1.91, "HSE06-D3(BJ)": 2.21, "ωB97M-V": 2.35, "spread": "0.44 eV (22%)"}, "top_eV": {"r²SCAN+rVV10": 1.18, "rev-vdW-DF2": 1.2, "optB88-vdW": 0.81, "HSE06-D3(BJ)": 1.24, "ωB97M-V": 1.44, "spread": "0.63 eV (53%)"}, "reaction_energy_with_the_by_product_in_the_gas_eV": {"r²SCAN+rVV10": 1.98, "rev-vdW-DF2": 1.89, "optB88-vdW": 1.57, "HSE06-D3(BJ)": 1.96, "ωB97M-V": 2.02, "spread": "0.45 eV (23%)"}, "desorption_barrier_of_the_by_product_eV": {"r²SCAN+rVV10": 1.73, "rev-vdW-DF2": 1.62, "optB88-vdW": 1.71, "HSE06-D3(BJ)": 1.57, "ωB97M-V": 1.57, "spread": "0.16 eV (9%)"}, "vibrations": "calculated", "log10_prefactor_per_second_at_250_C": 12.2, "notes_on_the_results": {"doubts": ["A stretch of its way has no located saddle, and a higher one may lie there."]}}, "log10_rate_of_the_fastest_reaction_per_site_per_second": {"r²SCAN+rVV10": [-18.6, -14.5, -11.5], "rev-vdW-DF2": [-17.8, -13.6, -10.9], "optB88-vdW": [-13.9, -10.6, -8.3], "HSE06-D3(BJ)": [-18.7, -14.3, -11.4], "ωB97M-V": [-19.5, -15.1, -12.5], "spread": [5.6, 4.5, 4.2]}}}, "inhibitor_on_the_clean_surfaces": {"Cu(111)": {"cell": "0.88 nm², 64 atoms before the gas, 4×4 k-points and 510 eV", "whole_molecule": {"held_by": "no bond or hydrogen bond, going by distances", "shortest_distances_Å": {"its C to the face's Cu": 2.63}, "bader_charge_of_the_bound_molecule_e": 0.1, "binding_energy_eV": {"r²SCAN+rVV10": -0.9, "rev-vdW-DF2": -0.64, "optB88-vdW": -0.7, "spread": "0.26 eV (29%)"}, "vibrations": "calculated", "desorption": {"log10_prefactor_per_second_at_250_C": 15.9, "log10_rate_constant_per_second": {"r²SCAN+rVV10": [6.4, 8.3, 9.5], "rev-vdW-DF2": [9.5, 10.7, 11.5], "optB88-vdW": [8.7, 10.1, 11.1], "spread": [3.1, 2.4, 2.0]}}}, "fastest_reaction_by_r²SCAN+rVV10_at_250_C": {"equation": "pyrrole → NC₄H₄* + H*, by N–H scission", "doubts": ["Some of these results are doubtful; see the notes after them."], "sort": "scission of its N–H bond", "lengths_at_its_top_Å": {"N–H, parting": 1.52}, "bader_charge_of_the_gas's_atoms_at_its_end_e": -0.76, "barrier_eV": {"r²SCAN+rVV10": 1.14, "rev-vdW-DF2": 1.24, "optB88-vdW": 1.34, "spread": "0.20 eV (18%)"}, "top_eV": {"r²SCAN+rVV10": 0.24, "rev-vdW-DF2": 0.59, "optB88-vdW": 0.64, "spread": "0.40 eV (167%)"}, "vibrations": "calculated", "log10_prefactor_per_second_at_250_C": 12.6, "notes_on_the_results": {"doubts": ["By r²SCAN+rVV10 at 250 °C its H could return within a second, so its rate holds only if that H is carried off.", "Its reaction energy is that of a lower form of the product, to which no way was calculated."]}}, "log10_rate_of_the_fastest_reaction_per_site_per_second": {"r²SCAN+rVV10": [0.7, 0.9, 1.1], "rev-vdW-DF2": [-3.4, -2.4, -1.7], "optB88-vdW": [-4.0, -2.9, -2.1], "spread": [4.7, 3.8, 3.2]}, "other_reactions": [{"equation": "pyrrole → C₄H₄N* + H*, by C–H scission", "doubts": ["Some of these results are doubtful; see the notes after them."], "notes_on_the_results": {"doubts": ["Its reaction energy is that of a lower form of the product, to which no way was calculated."]}}]}, "SiOCH": {"cell": "1.45 nm², 109 atoms before the gas, 1×1 k-points and 540 eV", "whole_molecule": {"held_by": "1 hydrogen bond between its H and the face's O", "shortest_distances_Å": {"its H to the face's O": 2.13}, "bader_charge_of_the_bound_molecule_e": 0.03, "binding_energy_eV": {"r²SCAN+rVV10": -0.69, "rev-vdW-DF2": -0.64, "optB88-vdW": -0.81, "HSE06-D3(BJ)": -0.75, "ωB97M-V": -0.71, "spread": "0.17 eV (25%)"}, "vibrations": "calculated", "desorption": {"log10_prefactor_per_second_at_250_C": 16.1, "log10_rate_constant_per_second": {"r²SCAN+rVV10": [9.2, 10.6, 11.5], "rev-vdW-DF2": [9.9, 11.1, 11.9], "optB88-vdW": [7.9, 9.5, 10.5], "HSE06-D3(BJ)": [8.6, 10.1, 11.0], "ωB97M-V": [9.0, 10.4, 11.3], "spread": [2.0, 1.6, 1.4]}}}, "fastest_reaction_by_r²SCAN+rVV10_at_250_C": {"equation": "OH* + pyrrole → NC₄H₄* + H₂O", "sort": "condensation of its N–H with the face's O–H group", "lengths_at_its_top_Å": {"N–H, parting": 1.39, "Si–O, parting": 1.79, "H–O, forming": 1.13, "Si–N, forming": 2.03}, "barrier_eV": {"r²SCAN+rVV10": 2.01, "rev-vdW-DF2": 1.95, "optB88-vdW": 2.05, "HSE06-D3(BJ)": 2.08, "ωB97M-V": 2.09, "spread": "0.14 eV (7%)"}, "top_eV": {"r²SCAN+rVV10": 1.31, "rev-vdW-DF2": 1.31, "optB88-vdW": 1.24, "HSE06-D3(BJ)": 1.33, "ωB97M-V": 1.38, "spread": "0.14 eV (11%)"}, "reaction_energy_with_the_by_product_in_the_gas_eV": {"r²SCAN+rVV10": 0.39, "rev-vdW-DF2": 0.37, "optB88-vdW": 0.28, "HSE06-D3(BJ)": 0.3, "ωB97M-V": 0.32, "spread": "0.11 eV (28%)"}, "desorption_barrier_of_the_by_product_eV": {"r²SCAN+rVV10": 0.38, "rev-vdW-DF2": 0.33, "optB88-vdW": 0.4, "HSE06-D3(BJ)": 0.34, "ωB97M-V": 0.36, "spread": "0.07 eV (18%)"}, "vibrations": "calculated", "log10_prefactor_per_second_at_250_C": 11.7}, "log10_rate_of_the_fastest_reaction_per_site_per_second": {"r²SCAN+rVV10": [-14.5, -11.6, -9.6], "rev-vdW-DF2": [-14.4, -11.5, -9.5], "optB88-vdW": [-13.6, -10.8, -9.0], "HSE06-D3(BJ)": [-14.7, -11.7, -9.7], "ωB97M-V": [-15.2, -12.2, -10.1], "spread": [1.6, 1.4, 1.1]}, "other_reactions": [{"equation": "pyrrole → NC₄H₄* + H*, by N–H scission, opening one of the face's Si–O bonds", "notes_on_the_results": {"doubts": ["At 250 °C its product mostly falls back."]}}]}}, "inhibitor_layers": {"Cu(111)": {"form": "a layer of C₄H₄N from pyrrole, held by N–Cu and C–Cu bonds (pyrrole → C₄H₄N* + ½ H₂)", "molecules_in_the_cell": 6, "molecules_per_nm2": 4.0, "height_Å": 3.9, "bonds_to_the_face": {"C–Cu": {"for_each_molecule": 1.2, "mean_Å": 2.24}, "N–Cu": {"for_each_molecule": 1.2, "mean_Å": 2.02}}, "share_of_the_face_hidden_from_above": 0.91, "widest_opening_from_above_Å": 2.5, "widest_opening_with_one_missing_Å": 2.8, "energy_of_adding_the_first_eV": {"r²SCAN+rVV10": -0.52, "rev-vdW-DF2": -0.14, "optB88-vdW": -0.16, "spread": "0.38 eV (73%)"}, "loss_by_H₂": {"equation": "C₄H₄N* + H₂ → pyrrole + H*", "doubts": ["Some of these results are doubtful; see the notes after them."], "top_eV": {"r²SCAN+rVV10": 0.73, "rev-vdW-DF2": 0.81, "optB88-vdW": 0.86, "spread": "0.13 eV (18%)"}, "reaction_energy_with_the_by_product_in_the_gas_eV": {"r²SCAN+rVV10": 0.36, "rev-vdW-DF2": 0.19, "optB88-vdW": 0.34, "spread": "0.17 eV (47%)"}, "the_same_with_the_product_settled_to_a_lower_form_which_the_rates_do_not_use_eV": {"r²SCAN+rVV10": 0.12, "rev-vdW-DF2": 0.02, "optB88-vdW": 0.2, "spread": "0.18 eV (150%)"}, "vibrations": "calculated", "log10_rate_per_molecule_per_second": {"r²SCAN+rVV10": [-5.1, -3.4, -2.3], "rev-vdW-DF2": [-6.1, -4.2, -2.9], "optB88-vdW": [-6.7, -4.7, -3.4], "spread": [1.6, 1.3, 1.1]}, "notes_on_the_results": {"doubts": ["The layer is crowded, in that its weakest molecule gains 0.3 eV less than a lone one in r²SCAN+rVV10. Any one molecule's loss can relieve that, so a fast loss may only thin the layer."]}}, "notes_on_the_results": {"doubts": ["At 200 °C, with the inhibitor at 100 Pa and what it gives off at 0.1 Pa, this layer's free energy is about 0.5 eV a cell above that of a layer of 3 molecules, by r²SCAN+rVV10 and a lone molecule's thermal terms. So it would fill only with more of the inhibitor, or less of that gas."]}}, "SiOCH": {"no_layer": "No layer was built, since by r²SCAN+rVV10 the whole molecule leaves within a second even at 100 °C, and no reaction that was found would leave a lasting product within an hour at 1 kPa and up to 400 °C."}}, "precursor_on_a_full_layer": {"Cu(111)": {"cell": "1.48 nm², with 162 atoms in the slab and its layer, 2×2 k-points and a cutoff of 510 eV", "not_searched": ["The products of an attack at the N that anchors the inhibitor, with a ligand going to the face's Cu didn't keep their bonds as DFT relaxed them."], "whole_molecule": {"held_by": "no bond or hydrogen bond, going by distances", "shortest_distances_Å": {"its H to an inhibitor's N": 2.52}, "height_of_its_Ru_above_the_undisturbed_layer's_highest_heavy_atom_Å": 2.0, "bader_charge_of_the_bound_molecule_e": 0.04, "binding_energy_eV": {"r²SCAN+rVV10": -1.01, "rev-vdW-DF2": -0.93, "optB88-vdW": -1.24, "spread": "0.31 eV (31%)"}, "vibrations": "estimated", "desorption": {"log10_prefactor_per_second_at_250_C": 18.2, "log10_rate_constant_per_second": {"r²SCAN+rVV10": [7.5, 9.6, 11.0], "rev-vdW-DF2": [8.5, 10.4, 11.7], "optB88-vdW": [4.7, 7.3, 9.1], "spread": [3.8, 3.1, 2.6]}}}, "fastest_reaction_by_r²SCAN+rVV10_at_250_C": {"equation": "Ru(EtCp)₂ → C₁₄H₁₇Ru* + H*, by C–H scission", "doubts": ["Some of these results are doubtful; see the notes after them."], "sort": "scission of one of its C–H bonds", "lengths_at_its_top_Å": {"C–H, parting": 2.03}, "barrier_eV": {"r²SCAN+rVV10": 2.05, "rev-vdW-DF2": 2.0, "optB88-vdW": 1.96, "spread": "0.09 eV (4%)"}, "reaction_energy_eV": {"r²SCAN+rVV10": 0.18, "rev-vdW-DF2": 0.19, "optB88-vdW": -0.11, "spread": "0.30 eV (167%)"}, "vibrations": "estimated", "log10_prefactor_per_second_at_250_C": 13.1, "notes_on_the_results": {"doubts": ["By r²SCAN+rVV10 at 250 °C its H could return within a second, so its rate holds only if that H is carried off.", "Its product has a RuC₁₄H₁₇ with no bond to the face or the layer. Whether that would stay wasn't calculated."]}}, "log10_rate_of_the_fastest_reaction_per_site_per_second": {"r²SCAN+rVV10": [-12.5, -10.4, -8.9], "rev-vdW-DF2": [-13.0, -10.8, -9.2], "optB88-vdW": [-8.8, -7.3, -6.3], "spread": [4.2, 3.5, 2.9]}}}, "precursor_on_a_layer_with_one_molecule_missing": {"Cu(111)": {"cell": "1.48 nm², with 153 atoms in the slab and its layer, 2×2 k-points and a cutoff of 510 eV", "not_searched": ["The products of scission of its Ru–EtCp bond didn't keep their bonds as DFT relaxed them.", "The products of an attack at the N that anchors the inhibitor, with a ligand going to the face's Cu didn't keep their bonds as DFT relaxed them."], "whole_molecule": {"held_by": "no bond or hydrogen bond, going by distances", "shortest_distances_Å": {"its H to the face's Cu": 2.59}, "height_of_its_Ru_above_the_undisturbed_layer's_highest_heavy_atom_Å": 0.9, "bader_charge_of_the_bound_molecule_e": 0.02, "binding_energy_eV": {"r²SCAN+rVV10": -1.11, "rev-vdW-DF2": -0.96, "optB88-vdW": -1.25, "spread": "0.29 eV (26%)"}, "vibrations": "estimated", "desorption": {"log10_prefactor_per_second_at_250_C": 18.2, "log10_rate_constant_per_second": {"r²SCAN+rVV10": [6.4, 8.7, 10.2], "rev-vdW-DF2": [8.2, 10.1, 11.4], "optB88-vdW": [4.7, 7.3, 9.0], "spread": [3.5, 2.8, 2.4]}}}, "fastest_reaction_by_r²SCAN+rVV10_at_250_C": {"equation": "Ru(EtCp)₂ → C₁₄H₁₇Ru* + H*, by C–H scission", "doubts": ["Some of these results are doubtful; see the notes after them."], "sort": "scission of one of its C–H bonds", "lengths_at_its_top_Å": {"C–H, parting": 1.74}, "barrier_eV": {"r²SCAN+rVV10": 1.69, "rev-vdW-DF2": 1.79, "optB88-vdW": 1.91, "spread": "0.22 eV (13%)"}, "top_eV": {"r²SCAN+rVV10": 0.58, "rev-vdW-DF2": 0.83, "optB88-vdW": 0.66, "spread": "0.25 eV (43%)"}, "reaction_energy_eV": {"r²SCAN+rVV10": -0.08, "rev-vdW-DF2": 0.28, "optB88-vdW": 0.08, "spread": "0.36 eV"}, "vibrations": "estimated", "log10_prefactor_per_second_at_250_C": 13.2, "notes_on_the_results": {"doubts": ["By r²SCAN+rVV10 at 250 °C its H could return within a second, so its rate holds only if that H is carried off.", "The search took the layer to a lower form. Relaxed alone in r²SCAN+rVV10, it lies 0.06 eV lower for the products on the surface, and that energy counts from it. No barrier to the layer's change was calculated."]}}, "log10_rate_of_the_fastest_reaction_per_site_per_second": {"r²SCAN+rVV10": [-7.0, -5.9, -5.1], "rev-vdW-DF2": [-9.9, -8.3, -7.1], "optB88-vdW": [-8.0, -6.6, -5.7], "spread": [2.9, 2.4, 2.0]}}}, "comparison": {"about": "These are calculated steps on ideal slabs, and no forecast of whether or where a film grows, even where the methods agree. A rule that we built on such steps called 22 of 50 published cases of selective deposition rightly (44%), where always saying “no selectivity” gets 25. What follows comes from the same states as the rates above. The precursor's uptake is how often an empty site gains it for at least a second. Where the bound molecule stays that long, every collision is assumed to count, less any that a calculated saddle before that state turns back. Otherwise it's the collisions times the chance of its likeliest reaction that leaves its central atom there. It has a range where a product can fall back or carry that atom off, or where the whole molecule, if it ignored its neighbours, would fill most sites but leaves within a second, as the further step that uses that state up takes a second or no time. Where r²SCAN+rVV10 has a by-product leave within that second, its calculated exit is the further step, and gives no range. By our own criterion the inhibitor stays where a lone molecule takes the layer's form within 100 s at 100 Pa, and then can't return to the gas within a second. A form that loses an H to a metal, or an acidic one to a bare metallic nitride's N or a metal's adsorbed O (whose hop to the metal is assumed), stays instead unless it's over 0.2 eV uphill in free energy, with that H adsorbed or gone as H₂ at 0.1 Pa, and always where we lack the H's energy. The layer is then taken to be complete, unless heat removes one of its molecules, or takes one over the top of a scission on a metal (other than a β hydrogen's), within a second, which may only thin it, and the precursor then has no rate. Nor has it where a form that wouldn't last crosses such a top, or loses one of two fragments other than H, sooner than it returns to the gas. Otherwise, where no form stays the surface is taken to be clean, though a few molecules may still break there, and where only another form does, whose layer wasn't calculated, the precursor has no rate. A layer is full by our own cut-off on what a further molecule gains, and a missing molecule's site is as it was before the inhibitor came. Further bonds, cross-links and reactions of a molecule's leftover ligands are left out, and only a few sorts of loss were searched. A form that has given off a by-product is assumed not to return, though on a hydroxylated oxide it might, by taking a neighbouring OH's proton.", "the_inhibitor's_fate": {"Cu(111)": {"note": "These leave out its decomposition, which has no calculated rate.", "r²SCAN+rVV10": ["stays but may not fill its layer", "stays but may not fill its layer", "stays only if its by-product can't return"], "rev-vdW-DF2": ["doesn't stay", "doesn't stay", "doesn't stay"], "optB88-vdW": ["reacts too slowly to stay", "doesn't stay", "doesn't stay"]}, "SiOCH": {"r²SCAN+rVV10": ["reacts too slowly to stay", "reacts too slowly to stay", "reacts too slowly to stay"], "rev-vdW-DF2": ["reacts too slowly to stay", "reacts too slowly to stay", "reacts too slowly to stay"], "optB88-vdW": ["reacts too slowly to stay", "reacts too slowly to stay", "reacts too slowly to stay"], "HSE06-D3(BJ)": ["reacts too slowly to stay", "reacts too slowly to stay", "reacts too slowly to stay"], "ωB97M-V": ["reacts too slowly to stay", "reacts too slowly to stay", "reacts too slowly to stay"]}}, "log10_of_the_precursor's_uptake_on_Cu(111)_over_that_on_SiOCH": {"without the inhibitor": {"r²SCAN+rVV10": ["16.4 to 22.8", 15.8, 12.6], "rev-vdW-DF2": ["12.1 to 15.0", 11.2, 8.9], "optB88-vdW": ["9.4 to 18.1", 9.8, 7.6], "spread": [7.8, 6.0, 5.0]}}, "at_250_C": {"the inhibitor": "By r²SCAN+rVV10, on Cu(111) the inhibitor stays but may not fill its layer, and on SiOCH it reacts too slowly to stay. On Cu(111) the layer's form lasts only if the H that it loses is carried off. On Cu(111) the full layer's free energy is about 0.6 eV a cell above that of 3 of its 6 molecules, with its by-product at 0.1 Pa, so it may not fill. On Cu(111) no rate is given for the layer's loss by heat. By rev-vdW-DF2 and optB88-vdW, on Cu(111) it doesn't stay.", "without the inhibitor": "By r²SCAN+rVV10, on Cu(111) the precursor is taken up by reacting (Ru(EtCp)₂ → C₁₄H₁₇Ru* + H*, by C–H scission), at about 10^1 s⁻¹. On Cu(111) that holds only if the H that it loses doesn't return. On SiOCH the precursor is taken up by reacting (O–H* + Ru(EtCp)₂ → O–Ru(EtCp)* + EtCpH), at under 10^-10 s⁻¹. On SiOCH part of that reaction's way has no calculated top, so the rate may be too high. Its calculated uptake is at least tenfold faster on Cu(111) by all 3 methods."}}, "run_times": {"about": "Measured hours of all the calculations that this pair draws on, most of which other records share. A card is a GPU.", "programs": ["dft", "dft", "PET-MAD-S 1.6.0", "dft-python", "simple-dftd3 1.7"], "r²SCAN+rVV10": {"core_hours": 1296.6, "card_hours": 0.04}, "rev-vdW-DF2": {"core_hours": 142.61}, "optB88-vdW": {"core_hours": 118.6}, "HSE06-D3(BJ)": {"core_hours": 0.16, "card_hours": 0.07}, "ωB97M-V": {"core_hours": 0.43, "card_hours": 0.16}, "searches, and other runs": {"core_hours": 470.3, "card_hours": 0.24}}}